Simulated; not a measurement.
{"formula": "C8H16N2O6Zn", "space_group": "P2_1/c", "property": "orbital make-up of the electronic states", "method": {"name": "r²SCAN+rVV10, with Löwdin's projections of the states", "program": "our DFT code", "known_error": "In our tests on 61 crystals, our DFT code and VASP agreed within 0.05 eV on a centre and 1 point on a share nine times in ten, but another choice of orbitals often changes a share by 10 to 60% of itself, and typically moves a centre by 0.1 eV, or by 0.3 for an early metal's d and 0.7 for a metal's p."}, "notes": ["Our DFT code projects the states on free atoms' orbitals, made orthogonal by Löwdin's method, and our own script averages over energy, so counts and shares are approximate.", "A shell's centre is the mean energy of the middle 80% of its filled states, over all its element's atoms, and its marks are the means around their 10% and 90% points. Its count includes its share of the bonds, so a formally empty shell has one too.", "What a shell has below the lowest energy that is counted, as in the 2s bands of N, O and F, is left out, so its count can be short.", "In our tests against measurement (in arXiv:1505.05245 and arXiv:2007.11150), r²SCAN put the d states of Zn and Cd 1.6 to 3.2 eV too high.", "Energies are from the valence-band top, and states are counted down to −12 eV, or −17 for Zn 3d. A shell may have gaps between its marks, so its centre is a mean and needn't be a level. Weight in a distant band can pull a mark far out, and the centre too.", "The shares of the highest filled and the lowest empty state are means over any states that are degenerate with them. Those within 0.3 eV can differ, since a flatter band nearby can outweigh that state.", "The rest of the states lies in shells that aren't named, such as most elements' outer s, or in no orbital, as between the atoms. Most metals' empty p shells aren't projected on, so their neighbours' counts and shares take in part of that weight.", "The remaining notes are on the crystal's structure and ground state.", "The gap in r²SCAN+rVV10 is typically 20 to 30% too narrow, by our tests."], "structure": {"cell": {"a": 6.279, "b": 7.212, "c": 11.704, "beta": 102.9}, "sites": [["N", "4e", 0.3386, 0.1384, 0.0161], ["H", "4e", 0.0404, 0.5838, 0.7281], ["H", "4e", 0.1119, 0.7333, 0.1707], ["H", "4e", 0.2422, 0.0914, 0.4614], ["H", "4e", 0.32, 0.1926, 0.8383], ["H", "4e", 0.355, 0.6453, 0.3637], ["H", "4e", 0.4407, 0.1006, 0.5949], ["H", "4e", 0.4263, 0.0519, 0.192], ["H", "4e", 0.4164, 0.7264, 0.57], ["Zn", "2a", 0, 0, 0], ["C", "4e", 0.1083, 0.1484, 0.6066], ["C", "4e", 0.2941, 0.1688, 0.5435], ["C", "4e", 0.4386, 0.1367, 0.9129], ["C", "4e", 0.4993, 0.0574, 0.1159], ["O", "4e", 0.0376, 0.7279, 0.4077], ["O", "4e", 0.1044, 0.6314, 0.6645], ["O", "4e", 0.1037, 0.0067, 0.6681]], "relaxed_in": "r²SCAN+rVV10", "starting_structure": "a measured one from the Crystallography Open Database"}, "values": {"filled_shells": {"N 2p": {"electrons_per_atom": 3.5, "centre_eV": -4.23, "lower_mark_eV": -9.1, "upper_mark_eV": -0.4}, "H 1s": {"electrons_per_atom": 0.6, "centre_eV": -5.54, "lower_mark_eV": -9.6, "upper_mark_eV": -2.1}, "Zn 3d": {"electrons_per_atom": 10.0, "centre_eV": -4.12, "lower_mark_eV": -5.4, "upper_mark_eV": -2.4}, "C 2p": {"electrons_per_atom": 2.6, "centre_eV": -5.31, "lower_mark_eV": -8.8, "upper_mark_eV": -2.5}, "O 2p": {"electrons_per_atom": 4.9, "centre_eV": -3.74, "lower_mark_eV": -7.9, "upper_mark_eV": -1.0}}, "shares_within_0.3_eV_of_the_valence_band_top_percent": {"N 2p": 41, "O 2p": 23, "H 1s": 12, "Zn 3d": 10, "C 2p": 7, "the rest": 7}, "shares_within_0.3_eV_of_the_conduction_band_bottom_percent": {"C 2p": 46, "O 2p": 30, "H 1s": 14, "N 2p": 1, "the rest": 10}, "shares_of_the_highest_filled_state_percent": {"N 2p": 41, "O 2p": 20, "H 1s": 15, "Zn 3d": 9, "C 2p": 8, "the rest": 8}, "shares_of_the_lowest_empty_state_percent": {"C 2p": 44, "O 2p": 30, "H 1s": 15, "N 2p": 1, "the rest": 10}}, "ground_state": {"method": "r²SCAN+rVV10", "program": "our DFT code", "energy_above_hull_meV_per_atom": 118, "magnetic_order": "none"}, "notes_on_the_results": {"notes": ["The remaining notes are on the crystal's structure and ground state.", "Its volume ends 6% smaller than in the measured structure from which it began. The calculation leaves out thermal and zero-point expansion."]}, "run_times": {"this_property": ["Our DFT code, r²SCAN+rVV10 single point with density of states (66 atoms, 48 k-points, 360-point k-mesh for the density of states): 98 s on 16 vCPUs (AMD EPYC)."]}}